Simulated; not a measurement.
{"formula": "Sr2Ga3Si", "space_group": "Fmmm", "property": "electric field gradients and quadrupole couplings", "method": {"name": "r²SCAN", "program": "dft", "known_error": "In our tests on 74 crystals, 83 quadrupole couplings of various elements lay typically 10% from the measured ones, and within 25% four times in five, though small ones can be far off."}, "notes": ["The gradients are for atoms at rest. Vzz is the tensor's principal value of largest size. A coupling is the size of eQVzz/h, for the isotope's tabulated quadrupole moment Q (Stone, IAEA, INDC(NDS)-0833, 2021). A site's number counts its element's sites in the structure's order."], "caution": "Some of these results are doubtful; see the notes after them.", "structure": {"cell": {"a": 8.498, "b": 9.508, "c": 14.72}, "sites": [["Sr", "8f", 0.25, 0.25, 0.25], ["Sr", "8h", 0, 0.2465, 0], ["Ga", "8i", 0, 0, 0.3326], ["Ga", "16n", 0.249, 0, 0.0839], ["Si", "8i", 0, 0, 0.1671]], "relaxed_in": "r²SCAN", "starting_structure": "a calculated one from the Open Quantum Materials Database"}, "values": {"sites": {"Sr1": {"Vzz_1e21_V_per_m2": -0.6, "asymmetry": 0.03, "isotope": "87Sr", "quadrupole_coupling_size_MHz": 4.41, "highest_NQR_line_MHz": 0.735}, "Sr2": {"Vzz_1e21_V_per_m2": -0.91, "asymmetry": 0.85, "isotope": "87Sr", "quadrupole_coupling_size_MHz": 6.7, "highest_NQR_line_MHz": 1.05}, "Ga1": {"Vzz_1e21_V_per_m2": 3.7, "asymmetry": 0.52, "Vzz_axis": "along b", "isotope": "69Ga", "quadrupole_coupling_size_MHz": 15.3, "highest_NQR_line_MHz": 7.99}, "Ga2": {"Vzz_1e21_V_per_m2": 3.24, "asymmetry": 0.7, "Vzz_axis": "along b", "isotope": "69Ga", "quadrupole_coupling_size_MHz": 13.4, "highest_NQR_line_MHz": 7.22}, "Si": {"Vzz_1e21_V_per_m2": -0.41, "asymmetry": 0.34}}}, "ground_state": {"method": "r²SCAN", "program": "dft", "energy_above_hull_meV_per_atom": 0, "magnetic_order": "none"}, "notes_on_the_results": {"notes": ["By Löwdin's projections, Ga1's p orbital along the axis of Vzz holds 0.84 electrons, and the two across it 0.76 each on average; Ga2's p orbital along the axis of Vzz holds 0.84 electrons, and the two across it 0.76 each on average. These counts move charge from anions to cations, so they compare only between sites with like neighbours, and to about 0.03 electron. In our tests an imbalance of under 0.2 electron followed the gradient poorly.", "At Sr1, Sr2 and Si, a coarser mesh of k-points may change the gradient by up to a quarter, or by 0.04 × 10²¹ V/m² where it is small.", "Where the asymmetry is near 1, Vzz's sign and axis say little."]}, "run_times": {"this_property": ["r²SCAN single point with electric field gradients (12 atoms, 720 k-points): 16 s on 16 vCPUs (AMD EPYC).", "r²SCAN single point with electric field gradients (12 atoms, 288 k-points): 31 s on 4 vCPUs (AMD EPYC).", "r²SCAN single point (12 atoms, 288 k-points): 44 s on 4 vCPUs (AMD EPYC).", "Together these used 9.3 vCPU-minutes."]}}